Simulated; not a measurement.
{"formula": "Tl4Bi2S5", "space_group": "Pnma", "property": "effective masses", "method": {"name": "r²SCAN+rVV10 without spin–orbit coupling or phonons, as the bare bands' conductivity masses, averaged over each edge's carriers at 300 K", "program": "The DFT code and BoltzTraP2 26.3.1", "known_error": "Without spin–orbit coupling, masses in compounds of Tl, Pb, Bi, Po or At can be far off, and in our tests on two lead chalcogenides were about four times the measured ones or more."}, "notes": ["A carrier's mass is the harmonic mean over directions.", "The distance to the next band is the least at one k-point, among the states within 0.1 eV of the edge.", "Spin–orbit coupling on its heavy atoms can change the masses markedly.", "Coordinates of k are in the reciprocal axes of the conventional cell.", "The remaining notes are on the crystal's structure and ground state.", "The ground state's band edges weren't searched for again with spin–orbit coupling, so its gap with that may be too wide. The ground state's two gaps alone don't show whether spin–orbit coupling has inverted the bands.", "Without spin–orbit coupling, the gap in r²SCAN+rVV10 of a compound of Pb, Bi or Po can be far wider than the real one, as it is in PbTe and Bi₂Te₃.", "With spin–orbit coupling a gap in r²SCAN+rVV10 is usually too narrow, unless the bands are inverted, so it needn't be nearer the real one than the gap without."], "caution": "Some of these results are doubtful; see the notes after them.", "structure": {"cell": {"a": 16.827, "b": 4.087, "c": 17.404}, "sites": [["Tl", "4c", 0.075, 0.25, 0.0825], ["Tl", "4c", 0.3044, 0.25, 0.0806], ["Tl", "4c", 0.3161, 0.25, 0.4338], ["Tl", "4c", 0.3152, 0.25, 0.7314], ["Bi", "4c", 0.0591, 0.25, 0.4114], ["Bi", "4c", 0.0709, 0.25, 0.7578], ["S", "4c", 0.0474, 0.25, 0.9085], ["S", "4c", 0.0463, 0.25, 0.2573], ["S", "4c", 0.0682, 0.25, 0.5823], ["S", "4c", 0.3169, 0.25, 0.2681], ["S", "4c", 0.3328, 0.25, 0.9013]], "relaxed_in": "r²SCAN+rVV10", "starting_structure": "a measured one from the Crystallography Open Database"}, "values": {"electron_mass_mₑ": 0.28, "electron_masses_by_direction_mₑ": {"along c": 0.2, "along a": 0.28, "along b": 0.44}, "electron_density_of_states_mass_mₑ": 0.44, "effective_density_of_conduction_states_at_300_K_per_cm3": 7.3e+18, "conduction_bottom_at": "zone-boundary point k = (0, 0.5, 0.5)", "distance_to_the_next_conduction_band_eV": 0.0, "hole_mass_mₑ": 0.57, "hole_masses_by_direction_mₑ": {"along b": 0.4, "along a": 0.51, "along c": 1.2}, "hole_density_of_states_mass_mₑ": 0.8, "effective_density_of_valence_states_at_300_K_per_cm3": 1.8e+19, "valence_top_at": "Γ", "distance_to_the_next_valence_band_eV": 0.0}, "ground_state": {"method": "r²SCAN+rVV10", "program": "dft", "energy_above_hull_meV_per_atom": 0, "magnetic_order": "none"}, "notes_on_the_results": {"notes": ["Two bands meet at the conduction bottom, to within 5 meV.", "With spin–orbit coupling the valence top is at a point near k = (0, 0, 0.17), so the holes' masses may differ from these."]}, "run_times": {"this_property": ["r²SCAN+rVV10 single point with band energies, 7 runs (44 atoms, 8 k-points): from 11 s (bands at 1 k-point) to 3.1 min (bands at 320 k-points) on 16 vCPUs (AMD EPYC), summing to 9.8 min.", "BoltzTraP2, band interpolation and Boltzmann transport (44 atoms, 10 bands, 278 irreducible k-points): 12 s on 4 vCPUs (AMD EPYC).", "Together these used 2.6 vCPU-hours."]}}